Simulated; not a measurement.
{"formula": "Zr3Pd4Ge2Si2", "space_group": "Immm", "property": "relaxed structure and formation energy", "method": {"name": "r²SCAN", "program": "dft", "known_error": "On alloys and other crystals with few anions or none in our tests, it missed measured formation enthalpies by 0.05 eV per atom and volumes by 1.5% on average. Its competing phases and elements may have used any of our builds. Put on one zero, their energies agreed within 0.13 meV per atom in nine of ten, but about one magnetic run in fifty ended in another state."}, "notes": ["A learned potential took the relaxation's first steps, and DFT finished it. No distortion of lower symmetry was looked for, except any that an order of spins or orbitals brings, so the crystal may be unstable against one.", "The hull is built from a list of measured and predicted phases of these elements, in the same method. Most of those were relaxed by a learned potential and then loosely by DFT, which in a few left the potential's cell as it was.", "In our tests the cohesive energies of 22 transition metals missed by 0.4 eV per atom on average, and a compound carries its elements' errors in proportion.", "The states at the Fermi level are averaged over about 0.1 eV.", "A label such as Zr1 counts that element's sites, in the structure's order.", "Our list of phases has no other structure of this formula, so none was compared."], "structure": {"cell": {"a": 4.004, "b": 6.825, "c": 13.307}, "sites": [["Zr", "2a", 0, 0, 0], ["Zr", "4j", 0.5, 0, 0.3765], ["Pd", "8l", 0, 0.2973, 0.3215], ["Ge", "4h", 0, 0.194, 0.5], ["Si", "4i", 0, 0, 0.2135]], "relaxed_in": "r²SCAN", "before_relaxation": {"source": "a calculated one from the Open Quantum Materials Database", "space_group": "Immm", "cell": {"a": 4.032, "b": 6.866, "c": 13.409}, "sites": [["Zr", "2a", 0, 0, 0], ["Zr", "4j", 0.5, 0, 0.3772], ["Pd", "8l", 0, 0.2974, 0.3219], ["Ge", "4h", 0, 0.1945, 0.5], ["Si", "4i", 0, 0, 0.2134]]}}, "values": {"formation_energy_eV_per_atom": -0.893, "energy_above_hull_meV_per_atom": 15, "cohesive_energy_eV_per_atom": 5.49, "band_gap_eV": 0.0, "states_at_fermi_level_per_eV_per_atom": 0.15, "unenhanced_sommerfeld_coefficient_mJ_per_K2_per_mol_of_atoms": 0.35, "density_g_per_cm3": 8.23, "volume_Å3_per_atom": 16.53, "magnetic_order": "none", "dimensions_of_bonding": 3, "is_polar": false, "nearest_neighbours_Å": {"Pd–Ge": 2.48, "Pd–Si": 2.48, "Zr–Si": 2.84, "Zr–Ge": 2.89}, "neighbours": {"Zr1": "2 Si at 2.84 Å, 4 Ge at 2.89 Å, 8 Pd at 3.40 Å and 4 Zr at 3.79 Å", "Zr2": "4 Ge at 2.91 Å, 6 Pd (4 at 2.94 and 2 at 2.98 Å), 2 Si at 2.95 Å and 3 Zr (1 at 3.29 and 2 at 3.79 Å) [2 more Si at 3.62 Å]", "Pd": "1 Ge at 2.48 Å, 3 Si (2 at 2.48 and 1 at 2.49 Å), 3 Pd (1 at 2.77 and 2 at 2.84 Å) and 5 Zr (2 at 2.94, 1 at 2.98 and 2 at 3.40 Å)", "Ge": "2 Pd at 2.48 Å, 1 Ge at 2.65 Å and 6 Zr (2 at 2.89 and 4 at 2.91 Å)", "Si": "6 Pd (4 at 2.48 and 2 at 2.49 Å) and 3 Zr (1 at 2.84 and 2 at 2.95 Å)"}, "lowest_mixture_of_other_formulas": [{"formula": "ZrPdGe", "space_group": "Pnma", "share_of_atoms": 0.409, "formation_energy_eV_per_atom": -0.95, "structure_is_from": "the Materials Project"}, {"formula": "ZrPdSi", "space_group": "Pnma", "share_of_atoms": 0.409, "formation_energy_eV_per_atom": -1.042, "structure_is_from": "the Materials Project"}, {"formula": "Pd2Si", "space_group": "P-62m", "share_of_atoms": 0.136, "formation_energy_eV_per_atom": -0.683, "structure_is_from": "the Materials Project"}, {"formula": "Ge", "share_of_atoms": 0.045}], "energy_above_that_mixture_meV_per_atom": 15}, "notes_on_the_results": {"notes": ["The formation energy is relative to ω-Zr (lower in r²SCAN than its usual form), fcc Pd (ferromagnetic in r²SCAN, unlike the real metal; the moments lower that metal by about 10 meV per Pd atom), diamond Ge and diamond Si.", "No lower state came from starting with parallel spins.", "It has no gap, as the valence and conduction bands overlap, by at least 0.32 eV."]}, "run_times": {"relaxation_and_ground_state": ["The learned potential PET-MAD, first guess at the structure, which DFT may not use (11 atoms): 13 s on 4 vCPUs (AMD EPYC).", "r²SCAN single point, 5 runs (11 atoms): from 11 s (192 k-points, light settings) to 24 s (480 k-points) on 4 vCPUs (AMD EPYC), summing to 89 s.", "r²SCAN relaxation (11 atoms, 243 k-points, 5 steps): 11 s on 16 vCPUs (AMD EPYC).", "r²SCAN single point with band energies, 2 runs (11 atoms, 240 k-points): 15 s (bands at 210 k-points) and 24 s (bands at 768 k-points) on 16 vCPUs (AMD EPYC).", "r²SCAN single point with band energies, 2 runs (11 atoms, 240 k-points): 17 s (bands at 10 k-points) and 24 s (bands at 35 k-points) on 4 vCPUs (AMD EPYC).", "Together these used 23 vCPU-minutes."]}}